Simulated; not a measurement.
{"formula": "CuHg2AlTe4", "space_group": "Pmn2_1", "property": "point defect", "of": {"defect": "Cu vacancy"}, "method": {"name": "HSE06 supercell at one k-point, with the atoms held where r²SCAN+rVV10 left them after a search in PBEsol, and corrected for its size", "program": "VASP 6.6.1, with our DFT code for the band gap and the permittivities, and pydefect 0.10.1 for the correction"}, "notes": ["A shallow level's depth isn't the hybrid's own, since the model takes its mass and permittivity from the study in r²SCAN.", "The remaining notes are on the crystal's structure and ground state.", "The ground state's two gaps alone don't show whether spin–orbit coupling has inverted the bands.", "r²SCAN+rVV10 puts Cu's and Ag's filled d levels too high, so such a compound's gap is typically 0.6 to 1.1 eV too narrow, and can close.", "With spin–orbit coupling a gap in r²SCAN+rVV10 is usually too narrow, unless the bands are inverted, so it needn't be nearer the real one than the gap without."], "caution": "Some of these results are doubtful; see the notes after them.", "structure": {"cell": {"a": 8.758, "b": 7.67, "c": 7.291}, "sites": [["Cu", "2a", 0, 0.1577, 0], ["Hg", "4b", 0.2475, 0.3282, 0.4918], ["Al", "2a", 0, 0.8324, 0.4999], ["Te", "2a", 0, 0.1446, 0.6475], ["Te", "2a", 0, 0.8524, 0.1398], ["Te", "4b", 0.244, 0.3191, 0.1053]], "relaxed_in": "r²SCAN+rVV10", "starting_structure": "a calculated one from the Alexandria database"}, "values": {"host_band_gap_eV": 1.01, "stable_charges": [0, -1], "transition_levels": [{"charges": "0/-1", "above_valence_band_eV": 0.03, "below_conduction_band_eV": 0.98, "kind": "shallow acceptor"}]}, "ground_state": {"method": "r²SCAN+rVV10", "program": "our DFT code", "energy_above_hull_meV_per_atom": 7, "magnetic_order": "none"}, "notes_on_the_results": {"notes": ["Charges from +1 to −1 were calculated, in a supercell of 48 atoms whose images lie 10.6 Å apart. There, at one mean-value k-point, away from Γ, VASP relaxed six defect structures with PBEsol, and then, with r²SCAN+rVV10, the best at each charge that the defect held. A relaxation stops, often at its first step in the second functional, once it is predicted to gain under 4 meV more in the first or 8 meV in the second, and that gain is counted. One that runs out of steps may have up to 50 meV left. The size correction (after Kumagai and Oba) uses a static permittivity of 13.6 to 15.5 by axis, from our DFT code's perturbation theory with r²SCAN. That functional gives this crystal a direct gap of only 0.54 eV, so the permittivity is a rough one, from a coarse k-mesh that avoids the points of high symmetry.", "VASP then ran HSE06 on two of the defect's structures and on the perfect cell, with the atoms held. Those are the states that were stable in r²SCAN or might become so, and the hybrid hasn't tested any other charge. The valence-band top is the perfect cell's highest level, moved by r²SCAN's step from its k-point to the true top, and the gap of 1.0 eV is HSE06's by our DFT code. These values leave out spin–orbit coupling, which narrows the ground state's gap by 0.19 eV.", "As the Fermi level rises through the gap, the defect's charge goes from 0 to −1. (0/−1) is shallow: no deeper state of its hole was found, and a hydrogen-like model with a calculated band mass of 0.52 free-electron masses binds it by roughly 0.033 eV. No positive state was found to be stable in the gap.", "Counting from the valence-band top, the study from r²SCAN+rVV10's energies, in the same gap, has (0/−1) shallow, about 0.033 eV from the valence-band top by a hydrogen-like model.", "At a charge of −1, its 4 nearest Te (at first 2.55 to 2.59 Å away) move about 0.1 Å inwards.", "In HSE06 some of the charge is in a band at a charge of 0, so that state is left out.", "These further numbers aren't settled. A state at a charge of 0 isn't counted, since some of the charge is in a band. If it is counted, then by HSE06's own states, at 0 and −1, (0/−1) lies 0.01 eV inside the valence band. The energy of so spread a hole depends on the cell. At its one k-point, the perfect crystal's highest filled level lies 0.17 eV below the valence-band top, and the hole gains up to 0.09 eV by exchange with itself."], "on_the_method": {"known_error": "This sort of defect wasn't checked systematically, but donors' levels deeper than 0.1 eV were 0.3 eV from measured ones on average, and anion vacancies' 0.5 eV."}}, "run_times": {"this_property": ["Our DFT code, r²SCAN single point, 2 runs (16 atoms): 10 s (24 k-points) and 51 s (96 k-points) on 4 vCPUs.", "Our DFT code, r²SCAN single point with band energies, 2 runs (16 atoms): 12 s (54 k-points, bands at 4 k-points) and 19 s (48 k-points, bands at 74 k-points) on 16 vCPUs (Intel Xeon).", "Our DFT code, r²SCAN single point with band energies (16 atoms, 48 k-points, bands at 4 k-points): 52 s on 4 vCPUs (Intel Xeon Platinum 8488C).", "Our DFT code, HSE06 single point with band energies (16 atoms, 36 k-points, bands at 1 k-point): 3.7 min on 32 vCPUs (Intel Xeon).", "Our DFT code, HSE06 single point (16 atoms, 36 k-points): 1.9 min on 32 vCPUs (Intel Xeon).", "Our DFT code, r²SCAN DFPT permittivity and Born charges with their ground state (16 atoms, 3×3×3 k-mesh): 8.8 min on 16 vCPUs (AMD EPYC).", "Our DFT code, r²SCAN DFPT Γ-point phonons with their ground state (16 atoms, 3×3×3 k-mesh): 1.7 h on 16 vCPUs (AMD EPYC).", "pydefect, finite-size charge corrections, 6 runs: 2 to 3 s each on 4 vCPUs, summing to 17 s.", "Its runs, timed or not, include those on the perfect crystal, and the semilocal search for the defect's structures."]}}